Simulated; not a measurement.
{"formula": "In5Ga2", "space_group": "P-1", "property": "orbital make-up of the electronic states", "method": {"name": "r²SCAN, with Löwdin's projections of the states", "program": "our DFT code", "known_error": "In our tests on 61 crystals, our DFT code and VASP agreed within 0.05 eV on a centre and 1 point on a share nine times in ten, but another choice of orbitals often changes a share by 10 to 60% of itself, and typically moves a centre by 0.1 eV, or by 0.3 for an early metal's d and 0.7 for a metal's p."}, "notes": ["Our DFT code projects the states on free atoms' orbitals, made orthogonal by Löwdin's method, and our own script averages over energy, so counts and shares are approximate.", "A shell's centre is the mean energy of the middle 80% of its filled states, over all its element's atoms, and its marks are the means around their 10% and 90% points. Its count includes its share of the bonds, so a formally empty shell has one too.", "Energies are from the Fermi level, and states are counted down to −17 eV. A shell may have gaps between its marks, so its centre is a mean and needn't be a level. Weight in a distant band can pull a mark far out, and the centre too.", "Densities of states are of both spins, and are converged to about 5%, except beside narrow peaks and in dips. Those at the Fermi level are averaged over about 0.1 eV, so beside a steep edge they take in its tail.", "The rest of the states lies in shells that aren't named, such as most elements' outer s, or in no orbital, as between the atoms.", "These states are calculated without spin–orbit coupling, which would split In 5p."], "caution": "The crystal's structure or ground state is in some doubt; see the notes after the results.", "structure": {"cell": {"a": 4.151, "b": 5.458, "c": 8.71, "alpha": 94.45, "beta": 103.52, "gamma": 111.6}, "sites": [["In", "1a", 0, 0, 0], ["In", "2i", 0.2814, 0.1762, 0.3765], ["In", "2i", 0.3867, 0.6318, 0.1405], ["Ga", "2i", 0.0113, 0.3912, 0.6277]], "relaxed_in": "r²SCAN", "starting_structure": "a calculated one from the Alexandria database"}, "values": {"filled_shells": {"In 5s": {"electrons_per_atom": 1.2, "centre_eV": -4.71, "lower_mark_eV": -8.6, "upper_mark_eV": -1.2}, "In 5p": {"electrons_per_atom": 1.7, "centre_eV": -3.52, "lower_mark_eV": -8.2, "upper_mark_eV": -0.6}, "Ga 4s": {"electrons_per_atom": 1.2, "centre_eV": -5.87, "lower_mark_eV": -9.6, "upper_mark_eV": -1.6}, "Ga 4p": {"electrons_per_atom": 2.1, "centre_eV": -3.57, "lower_mark_eV": -7.9, "upper_mark_eV": -0.6}}, "states_at_the_fermi_level_per_eV_per_atom": 0.38, "mean_states_per_eV_per_atom_in_ranges_from_the_fermi_level": {"−1.5 to 0 eV": 0.43, "−0.3 to 0 eV": 0.39, "0 to 0.3 eV": 0.4, "0 to 1.5 eV": 0.43}, "shares_at_the_fermi_level_percent": {"In 5p": 52, "Ga 4p": 22, "In 5s": 18, "Ga 4s": 5, "the rest": 2}, "states_at_the_fermi_level_per_eV_per_atom_of_its_element": {"In 5s": 0.096, "In 5p": 0.28, "Ga 4s": 0.072, "Ga 4p": 0.3}}, "ground_state": {"method": "r²SCAN", "program": "our DFT code", "energy_above_hull_meV_per_atom": 60, "magnetic_order": "none"}, "notes_on_the_results": {"notes": ["Within 1.5 eV of the Fermi level the density of states, per eV and atom and averaged over about 0.1 eV, is highest (0.45) at −0.50 eV. Within 1.5 eV of the Fermi level it is lowest (0.38) at −0.05 eV.", "The remaining notes are on the crystal's structure and ground state.", "The crystal's relaxation moved far from the starting structure."]}, "run_times": {"this_property": ["Our DFT code, r²SCAN single point with density of states (7 atoms, 350 k-points, 1,872-point k-mesh for the density of states): 42 s on 16 vCPUs (AMD EPYC)."]}}